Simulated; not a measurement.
{"subject": "a clean grain boundary", "material": "Cu (fcc)", "boundary": "Σ11 (77-1)/(-5-57)[1-10] asymmetric tilt boundary", "method": "Plane-wave PAW DFT in our DFT code, at 0 K, without vibrations or spin–orbit coupling. The cell is a periodic bicrystal of 71 atoms, with two equivalent boundaries about 13 Å apart. r²SCAN relaxed its atoms (to 0.01 eV/Å, from a shaken start in place of the program's test for saddles) and its third vector, with the other two held at r²SCAN's bulk lattice. The boundary's energy is the bicrystal's excess over the perfect crystal, on the same k-points in the plane. The work of separation is the energy to part one boundary into two faces in the same repeat, so it has no plastic work and no larger reconstruction. The faces are as the cut leaves them, and may keep part of the boundary. r²SCAN relaxed the faces on a coarser mesh, and their energy is on the bicrystal's. The values in PBEsol and RPBE are single points on r²SCAN's structures, scaled evenly to each method's own bulk volume. The bicrystal's mesh has 136 k-points, a Gaussian smearing of 0.15 eV is extrapolated to none, and the smooth cutoff's middle is 450 eV in r²SCAN, 450 eV in PBEsol and 450 eV in RPBE. The search for lower electronic states was on for these energies.", "search": "Potentials only proposed the structures. 6,661 trials, many with annealing, varied the grains' slide and the boundary's number of atoms, in repeats of up to 2 coincidence cells. Most ran on the learned potential NEP89, and the learned potential PET-MAD ranked the best. The first two searches, which were independent, ended on the same energy. r²SCAN relaxed 4 candidates, and this is the lowest that ended soundly, or the simplest within 0.003 J/m² plus 0.7% of it. The cut is the weakest that the potential found among 59 flat and wavy ones, with the two weakest compared in r²SCAN.", "lab_check": "This sort missed its lab check, of clean boundaries in metals. The median of three of our higher-energy boundaries stood for a polycrystal. The energies were measured hot, and ours are at 0 K. Works of separation are unchecked.", "our_tests": "These are of samples from all our crystals. Of 62 boundaries searched again, about three times as long and from other seeds, 4 fell by 3 to 5% in energy and no other by over 1%. In 30, grains 1.7 times as thick changed the energy by 1.3% on average (at most 6.5%), and the excess volume by 0.03 Å (10% of its mean). Relaxing 13 again, with no symmetry and the program's own tolerances and test for saddles, left 12 within 0.5%, while one grain of the other transformed. On six, VASP's r²SCAN was within 3% of our DFT code's in the work of separation, and in the energy within 4%, or 0.003 J/m² for a twin of 0.02.", "doubts": ["Some of these results are doubtful; see the notes after them."], "geometry": {"disorientation_deg": 50.5, "lower_grain's_directions": {"x": "[1-10]", "y": "[-1 -1 -14]"}, "r²SCAN_lattice_constants_A": [3.576, 3.576, 3.576], "in_series": ["the misorientation of the (113) twin, on other planes through [1-10], at 70.5° (the plane's inclination to (113))"]}, "boundary_energy_J_m2": {"r²SCAN": 0.737, "PBEsol": 0.766, "RPBE": 0.601}, "work_of_separation_J_m2": {"r²SCAN": 2.88, "PBEsol": 3.02, "RPBE": 2.01}, "agreement": "The methods agree on the sign of the boundary's energy, and span 22% of r²SCAN's value. The methods agree on the sign of the work of separation, and span 35% of r²SCAN's value.", "r²SCAN_form": {"about": "A bond joins atoms within 3.05 Å. An atom is disturbed if its nearest shells, of twelve or more atoms, lie, as a root mean square, over a tenth of the shortest bond from their places in either grain. A hole's radius is the distance from its middle to the nearest nucleus. Counts are for one boundary.", "excess_volume_A3_per_A2": 0.22, "repeat_in_coincidence_cells": 1, "repeat's_area_A2": 31.8, "the_boundary's_plane_is": "no mirror or glide plane", "disturbed_atoms_per_nm2": 47.2, "net_bonds_missing_per_nm2": 3.1, "bonds_cut_in_separation_per_nm2": 56.6, "shortest_distances_A": {"bicrystal": {"Cu–Cu": 2.34}, "bulk": {"Cu–Cu": 2.53}}, "roomiest_hole's_radius_A": {"bicrystal": 2.05, "bulk": 1.79}}, "r²SCAN_sites": {"about": "The 12 most disturbed of the boundary's unlike sites, and then the bulk's.", "columns": ["element", "height_over_the_boundary_A", "in_each_repeat", "bonds", "shortest_bond_A", "mean_bond_A", "voronoi_volume_A3", "bader_charge_e"], "rows": [["Cu", -0.63, 1, 11, 2.38, 2.49, 11.3, -0.04], ["Cu", -1.44, 1, 12, 2.47, 2.63, 12.9, 0.04], ["Cu", 0.03, 1, 12, 2.46, 2.53, 11.4, -0.01], ["Cu", -0.77, 1, 12, 2.46, 2.56, 11.9, 0.0], ["Cu", -1.58, 1, 10, 2.34, 2.46, 11.5, -0.02], ["Cu", 1.44, 1, 12, 2.4, 2.51, 11.2, -0.02], ["Cu", 0.58, 1, 11, 2.34, 2.56, 12.3, 0.01], ["Cu", 0.76, 1, 12, 2.46, 2.58, 12.1, 0.02], ["Cu", -2.9, 1, 11, 2.41, 2.48, 11.3, -0.04], ["Cu", 3.48, 1, 12, 2.38, 2.52, 11.0, -0.03], ["Cu", -1.71, 1, 13, 2.53, 2.62, 12.3, 0.02], ["Cu", 3.08, 1, 13, 2.5, 2.62, 12.1, 0.02], ["Cu", "bulk", null, 12, 2.53, 2.53, 11.4, 0.0]]}, "r²SCAN_other_forms": [{"repeat_in_coincidence_cells": 1, "boundary_energy_J_m2": 0.741, "excess_volume_A3_per_A2": 0.23}], "r²SCAN_structure": {"about": "The relaxed bicrystal, in Cartesian Å. One boundary lies at z = 12.98, and the other at about 0.", "cell": [[2.528, 0.0, 0.0], [-1.264, 12.578, 0.0], [0.0, 3.646, 25.951]], "atoms": ["Cu 0.00 3.99 0.60", "Cu 0.00 7.98 0.74", "Cu 1.26 1.99 1.40", "Cu 0.00 11.45 1.54", "Cu 1.26 5.91 1.67", "Cu 1.26 9.44 2.38", "Cu 0.00 0.45 2.86", "Cu 0.00 3.94 2.97", "Cu 0.00 7.47 3.27", "Cu 0.00 11.04 3.91", "Cu 1.26 2.13 4.14", "Cu 1.26 5.61 4.37", "Cu 1.26 9.07 4.84", "Cu 1.26 12.74 5.27", "Cu 0.00 3.79 5.56", "Cu 0.00 7.19 5.89", "Cu 0.00 10.72 6.32", "Cu 1.26 1.86 6.62", "Cu 1.26 5.39 7.05", "Cu 1.26 8.79 7.38", "Cu 1.26 12.42 7.67", "Cu 0.00 3.51 8.10", "Cu 0.00 6.97 8.57", "Cu 0.00 10.45 8.80", "Cu 1.26 1.54 9.03", "Cu 1.26 5.11 9.67", "Cu 1.26 8.64 9.97", "Cu 1.26 12.13 10.08", "Cu 0.00 3.14 10.56", "Cu 0.00 6.67 11.27", "Cu 0.00 13.70 11.39", "Cu 0.00 10.59 11.54", "Cu 1.26 4.60 12.20", "Cu 1.26 8.59 12.34", "Cu 0.00 2.49 13.00", "Cu 0.00 12.82 13.56", "Cu 1.26 6.52 13.74", "Cu 1.26 10.70 13.81", "Cu 0.00 8.59 14.42", "Cu 0.00 4.45 14.48", "Cu 1.26 2.30 15.13", "Cu 1.26 12.73 15.67", "Cu 0.00 10.63 16.05", "Cu 0.00 6.40 16.06", "Cu 1.26 8.52 16.46", "Cu 1.26 4.26 16.69", "Cu 1.26 14.68 17.28", "Cu 0.00 12.52 17.81", "Cu 1.26 10.41 18.29", "Cu 1.26 6.14 18.35", "Cu 0.00 8.28 18.46", "Cu 0.00 3.99 18.89", "Cu 0.00 14.40 19.45", "Cu 1.26 12.23 20.00", "Cu 1.26 7.94 20.43", "Cu 0.00 10.08 20.54", "Cu 0.00 5.82 20.60", "Cu 1.26 3.70 21.08", "Cu 1.26 14.13 21.61", "Cu 0.00 11.96 22.20", "Cu 0.00 7.71 22.43", "Cu 1.26 9.82 22.83", "Cu 1.26 5.60 22.84", "Cu 0.00 3.49 23.22", "Cu 0.00 13.92 23.76", "Cu 1.26 11.77 24.41", "Cu 1.26 7.63 24.47", "Cu 0.00 5.53 25.08", "Cu 0.00 9.71 25.15", "Cu 0.00 15.98 25.33", "Cu 1.26 13.74 25.89"]}, "notes_on_the_results": {"doubts": ["Few or none of the search's random starts led straight to this form, so a lower one may well exist.", "With all its atoms free, the cleaved cell's thin grains or its second boundary changed, and r²SCAN's work of separation was 2.70 J/m². So the half of it around that boundary was held, which can leave the work a few per cent high.", "On the final mesh the cleaved cell has a force of 0.5 eV/Å left, counting its held atoms.", "The grains are distorted even in their middles (an atom's neighbours lie up to 0.31 Å from their places), so the two boundaries interact. ", "Its other forms may differ from it only in their grains' thickness."]}, "run_times": ["search for the boundary's low forms, on the learned potential NEP89 (in LAMMPS) and the learned potential PET-MAD, 4 runs: 770 to 1,103 s each on 16 vCPUs (AMD EPYC, Intel Xeon).", "r²SCAN relaxation of the bulk, in our DFT code (1 atoms): 13 s on 16 vCPUs (AMD EPYC).", "r²SCAN relaxation of one form of the boundary, with single points of it and of the perfect crystal, in our DFT code, 4 runs (67 to 73 atoms): 178 to 286 s each on 16 vCPUs (AMD EPYC).", "r²SCAN single points of the bicrystal and the perfect crystal, in our DFT code, 2 runs (71 to 73 atoms): 1,067 to 1,831 s each on 16 vCPUs (AMD EPYC).", "search for the weakest cut, on the learned potential PET-MAD, 2 runs (71 atoms): 55 to 91 s each on 16 vCPUs (AMD EPYC).", "r²SCAN relaxation and single point of the cleaved cell, in our DFT code, 4 runs (71 atoms): 1,058 to 1,768 s each on 16 vCPUs (AMD EPYC).", "PBEsol relaxation of the bulk, in our DFT code (1 atoms): 12 s on 16 vCPUs (AMD EPYC).", "PBEsol single points of the bicrystal and the perfect crystal, in our DFT code (71 atoms): 709 s on 16 vCPUs (AMD EPYC).", "PBEsol single point of the cleaved cell, in our DFT code (71 atoms): 1,598 s on 16 vCPUs (AMD EPYC).", "RPBE relaxation of the bulk, in our DFT code (1 atoms): 13 s on 16 vCPUs (AMD EPYC).", "RPBE single points of the bicrystal and the perfect crystal, in our DFT code (71 atoms): 671 s on 16 vCPUs (AMD EPYC).", "RPBE single point of the cleaved cell, in our DFT code (71 atoms): 832 s on 16 vCPUs (AMD EPYC)."]}